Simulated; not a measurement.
{"formula": "CaMoO4", "space_group": "I4_1/a", "property": "the elastic constants, and the bulk, shear and Young's moduli", "method": {"name": "small strains, starting from the crystal as relaxed in revPBE+D3", "program": "our DFT code", "run_in": "revPBE+D3", "as_run": ["Our DFT code strained the relaxed crystal, in revPBE+D3."], "in_general": "The cell is strained slightly along each independent direction, its atoms are relaxed, and the elastic constants are read from the stresses, in the ground state's own method and magnetic order. The moduli are Hill's means for a dense polycrystal at 0 K. They say how a perfect crystal gives at first, and nothing of when it yields or breaks. Our DFT code, VASP or ABINIT gives the forces and stresses, and our own scripts fit the constants to them. Outside our DFT code they also relax the atoms, and they correct VASP's stress for its cutoff."}, "notes": ["Our DFT code strained the relaxed crystal, in revPBE+D3."], "structure": {"origin_choice": 2, "cell": {"a": 5.243, "c": 11.495}, "sites": [["Ca", "4a", 0, 0.25, 0.125], ["Mo", "4b", 0, 0.25, 0.625], ["O", "16f", 0.1485, 0.0055, 0.7092]], "relaxed_in": "revPBE+D3", "starting_structure": "a measured one from the Crystallography Open Database"}, "values": {"bulk_modulus_in_GPa": 76, "shear_modulus_in_GPa": 38, "Young's_modulus_in_GPa": 97}, "notes_on_the_results": {"notes": ["Elastic constants in GPa (atoms relaxed under strains of about 1%, x along a and y in the plane of a and b): C₁₁ = 137, C₁₂ = 56.6, C₁₃ = 45.6, C₃₃ = 116, C₄₄ = 34.3, C₆₆ = 42.7, C₁₆ = −12.1.", "A polycrystal, by Hill's mean: bulk modulus 75.7 GPa, shear modulus 37.5 GPa, Young's modulus 96.6 GPa, Poisson's ratio 0.29."]}, "run_times": {"this_calculation": ["Our DFT code, revPBE+D3 relaxation in a fixed cell for the elastic constants, 3 runs (12 atoms, 128 k-points): from 10 s (5 steps) to 54 s (6 steps) on 16 vCPUs (Intel Xeon), summing to 94 s.", "Our DFT code, revPBE+D3 relaxation in a fixed cell for the elastic constants, 2 runs (12 atoms, 128 k-points): 6 s (2 steps) and 68 s (5 steps) on 4 vCPUs (Intel Xeon).", "Together these used 30 vCPU-minutes."]}}